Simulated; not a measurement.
{"series": "Ions by the loss of H from RuH2(CO)ₙ, in the gas", "what_changes": "the number of CO ligands, n", "about": "These values are gathered from the members' own records, and the series may have further members that aren't given here. A pair of members is compared in the methods that have both. The methods disagree on it if two put it in opposite orders, each by more than any stated margin, and it's otherwise too close to tell if one is within that margin. Signs are counted likewise. A percentage is null where the mean size is within the margin. Agreement between methods doesn't show that they're right.", "quantities": [{"quantity": "the threshold at 0 K of dissociative attachment, with the electron on what is lost, in eV", "methods_and_checks": ["A threshold is the least energy that an electron has to bring for the parts at rest, with no barrier or resonance calculated, and a negative one means that the step gives out energy. Single points in PySCF, in a triple-zeta basis with diffuse functions (quadruple zeta for CCSD(T)), on ωB97X-D3(BJ) structures, with a shared spin–orbit shift and, unless the value is vertical, zero-point energy. A member may never have been made. Each ion has the lowest form that any start reached. Other isomers weren't searched for, and may lie lower. Thresholds of attachment aren't checked against measurements."], "members": [{"member": "e⁻ + RuH2 → RuH + H⁻", "ωB97M-V": 1.86, "PBE0-D3(BJ)": 1.92, "r²SCAN-D4": 1.97, "B2GP-PLYP-D3(BJ)": 2.01, "CCSD(T)": 1.9}, {"member": "e⁻ + RuH2(CO) → RuH(CO) + H⁻", "ωB97M-V": 2.09, "PBE0-D3(BJ)": 2.2, "r²SCAN-D4": 2.25, "B2GP-PLYP-D3(BJ)": 2.37, "CCSD(T)": 2.25}, {"member": "e⁻ + RuH2(CO)2 → RuH(CO)2 + H⁻", "ωB97M-V": 2.14, "PBE0-D3(BJ)": 2.23, "r²SCAN-D4": 2.26, "B2GP-PLYP-D3(BJ)": 2.42, "CCSD(T)": 2.3}, {"member": "e⁻ + RuH2(CO)3 → RuH(CO)3 + H⁻", "ωB97M-V": 2.11, "PBE0-D3(BJ)": 2.21, "r²SCAN-D4": 2.23, "B2GP-PLYP-D3(BJ)": 2.43, "CCSD(T)": 2.29}, {"member": "e⁻ + RuH2(CO)4 → RuH(CO)4 + H⁻", "ωB97M-V": 2.36, "PBE0-D3(BJ)": 2.34, "r²SCAN-D4": 2.28, "B2GP-PLYP-D3(BJ)": 2.49}], "agreement": {"margin": 0.05, "all methods": {"on_each_member's_sign": {"agree": 5, "disagree": 0}, "on_each_pair's_order": {"agree": 4, "disagree": 0, "too_close_to_tell": 6}}, "PBE0-D3(BJ) against ωB97M-V": {"on_each_member's_sign": {"agree": 5, "disagree": 0}, "on_each_pair's_order": {"agree": 7, "disagree": 0, "too_close_to_tell": 3}, "mean_difference": 0.068, "mean_absolute_difference_as_percent_of_the_mean_size": 3.6, "mean_absolute_difference_in_changes_between_members_as_percent_of_their_mean_size": 28.6}, "r²SCAN-D4 against ωB97M-V": {"on_each_member's_sign": {"agree": 5, "disagree": 0}, "on_each_pair's_order": {"agree": 4, "disagree": 0, "too_close_to_tell": 6}, "mean_difference": 0.086, "mean_absolute_difference_as_percent_of_the_mean_size": 5.6, "mean_absolute_difference_in_changes_between_members_as_percent_of_their_mean_size": 46.7}, "B2GP-PLYP-D3(BJ) against ωB97M-V": {"on_each_member's_sign": {"agree": 5, "disagree": 0}, "on_each_pair's_order": {"agree": 7, "disagree": 0, "too_close_to_tell": 3}, "mean_difference": 0.232, "mean_absolute_difference_as_percent_of_the_mean_size": 11.0, "mean_absolute_difference_in_changes_between_members_as_percent_of_their_mean_size": 48.6}, "CCSD(T) against ωB97M-V": {"on_each_member's_sign": {"agree": 4, "disagree": 0}, "on_each_pair's_order": {"agree": 3, "disagree": 0, "too_close_to_tell": 3}, "mean_difference": 0.135, "mean_absolute_difference_as_percent_of_the_mean_size": 6.6, "mean_absolute_difference_in_changes_between_members_as_percent_of_their_mean_size": 48.8}}}, {"quantity": "the threshold at 0 K of dissociative ionisation, in eV", "methods_and_checks": ["A threshold is the least energy that an electron has to bring for the parts at rest, with no barrier or resonance calculated, and a negative one means that the step gives out energy. Single points in PySCF, in a triple-zeta basis with diffuse functions (quadruple zeta for CCSD(T)), on ωB97X-D3(BJ) structures, with a shared spin–orbit shift and, unless the value is vertical, zero-point energy. A member may never have been made. Each ion has the lowest form that any start reached. Other isomers weren't searched for, and may lie lower. The check that follows covers only the members that are marked as within it. On 16 measured thresholds of dissociative ionisation (of halomethanes, three hydrides and three carbonyls), ωB97M-V is off by a mean of 0.25 eV (2.1%), which passes the limit of 3% that was set beforehand, as do its trends."], "members": [{"member": "e⁻ + RuH2 → RuH⁺ + H + 2 e⁻", "note": "The methods disagree on the spin of RuH⁺: the triplet is lower in ωB97M-V, by up to 0.20 eV. The relaxed RuH⁺ is taken as the quintet in every method.", "ωB97M-V": 10.85, "PBE0-D3(BJ)": 10.77, "r²SCAN-D4": 10.98, "B2GP-PLYP-D3(BJ)": 10.72, "CCSD(T)": 10.78}, {"member": "e⁻ + RuH2(CO) → RuH(CO)⁺ + H + 2 e⁻", "ωB97M-V": 10.73, "PBE0-D3(BJ)": 10.8, "r²SCAN-D4": 11.08, "B2GP-PLYP-D3(BJ)": 11.03, "CCSD(T)": 11.02}, {"member": "e⁻ + RuH2(CO)2 → RuH(CO)2⁺ + H + 2 e⁻", "ωB97M-V": 10.24, "PBE0-D3(BJ)": 10.25, "r²SCAN-D4": 10.4, "B2GP-PLYP-D3(BJ)": 10.35, "CCSD(T)": 10.35}, {"member": "e⁻ + RuH2(CO)3 → RuH(CO)3⁺ + H + 2 e⁻", "ωB97M-V": 10.08, "PBE0-D3(BJ)": 10.15, "r²SCAN-D4": 10.34, "B2GP-PLYP-D3(BJ)": 10.23, "CCSD(T)": 10.18}, {"member": "e⁻ + RuH2(CO)4 → RuH(CO)4⁺ + H + 2 e⁻", "ωB97M-V": 9.89, "PBE0-D3(BJ)": 9.94, "r²SCAN-D4": 10.16, "B2GP-PLYP-D3(BJ)": 10.01}], "agreement": {"margin": 0.05, "all methods": {"on_each_member's_sign": {"agree": 5, "disagree": 0}, "on_each_pair's_order": {"agree": 9, "disagree": 1}}, "PBE0-D3(BJ) against ωB97M-V": {"on_each_member's_sign": {"agree": 5, "disagree": 0}, "on_each_pair's_order": {"agree": 9, "disagree": 0, "too_close_to_tell": 1}, "mean_difference": 0.024, "mean_absolute_difference_as_percent_of_the_mean_size": 0.5, "mean_absolute_difference_in_changes_between_members_as_percent_of_their_mean_size": 14.0}, "r²SCAN-D4 against ωB97M-V": {"on_each_member's_sign": {"agree": 5, "disagree": 0}, "on_each_pair's_order": {"agree": 9, "disagree": 1}, "mean_difference": 0.234, "mean_absolute_difference_as_percent_of_the_mean_size": 2.3, "mean_absolute_difference_in_changes_between_members_as_percent_of_their_mean_size": 21.4}, "B2GP-PLYP-D3(BJ) against ωB97M-V": {"on_each_member's_sign": {"agree": 5, "disagree": 0}, "on_each_pair's_order": {"agree": 9, "disagree": 1}, "mean_difference": 0.11, "mean_absolute_difference_as_percent_of_the_mean_size": 1.6, "mean_absolute_difference_in_changes_between_members_as_percent_of_their_mean_size": 35.0}, "CCSD(T) against ωB97M-V": {"on_each_member's_sign": {"agree": 4, "disagree": 0}, "on_each_pair's_order": {"agree": 5, "disagree": 1}, "mean_difference": 0.107, "mean_absolute_difference_as_percent_of_the_mean_size": 1.4, "mean_absolute_difference_in_changes_between_members_as_percent_of_their_mean_size": 38.9}}}, {"quantity": "the threshold at 0 K of dissociative attachment, with the electron on what remains, in eV", "methods_and_checks": ["A threshold is the least energy that an electron has to bring for the parts at rest, with no barrier or resonance calculated, and a negative one means that the step gives out energy. Single points in PySCF, in a triple-zeta basis with diffuse functions (quadruple zeta for CCSD(T)), on ωB97X-D3(BJ) structures, with a shared spin–orbit shift and, unless the value is vertical, zero-point energy. A member may never have been made. Each ion has the lowest form that any start reached. Other isomers weren't searched for, and may lie lower. Thresholds of attachment aren't checked against measurements."], "members": [{"member": "e⁻ + RuH2 → RuH⁻ + H", "note": "In ωB97M-V, RuH⁻ is a mixture of spins (⟨S²⟩ is 2.32, against 2.00 for a pure triplet), and no energy is corrected for that.", "ωB97M-V": 1.96, "PBE0-D3(BJ)": 1.9, "r²SCAN-D4": 1.94, "B2GP-PLYP-D3(BJ)": 2.01, "CCSD(T)": 1.88}, {"member": "e⁻ + RuH2(CO) → RuH(CO)⁻ + H", "note": "The methods disagree on the spin of RuH(CO)⁻: the singlet is lower in r²SCAN-D4, by up to 0.35 eV. The relaxed RuH(CO)⁻ is taken as the triplet in every method. In the reference determinant of B2GP-PLYP-D3(BJ), RuH(CO)⁻ is a mixture of spins (⟨S²⟩ is 2.17, against 2.00 for a pure triplet), which makes B2GP-PLYP-D3(BJ) less sure.", "ωB97M-V": 1.84, "PBE0-D3(BJ)": 1.91, "r²SCAN-D4": 2.24, "B2GP-PLYP-D3(BJ)": 1.84, "CCSD(T)": 1.85}, {"member": "e⁻ + RuH2(CO)2 → RuH(CO)2⁻ + H", "ωB97M-V": 1.37, "PBE0-D3(BJ)": 1.14, "r²SCAN-D4": 1.11, "B2GP-PLYP-D3(BJ)": 0.73, "CCSD(T)": 1.04}, {"member": "e⁻ + RuH2(CO)3 → RuH(CO)3⁻ + H", "ωB97M-V": 0.93, "PBE0-D3(BJ)": 0.6, "r²SCAN-D4": 0.5, "B2GP-PLYP-D3(BJ)": 0.28, "CCSD(T)": 0.65}, {"member": "e⁻ + RuH2(CO)4 → RuH(CO)4⁻ + H", "note": "ωB97M-V lies 0.36 eV outside the other functionals' range for this value, so the main value is unsure. In smaller compounds of transition metals where it did so, CCSD(T) usually lay towards the others.", "ωB97M-V": 0.72, "PBE0-D3(BJ)": 0.35, "r²SCAN-D4": 0.25, "B2GP-PLYP-D3(BJ)": 0.14}], "agreement": {"margin": 0.05, "all methods": {"on_each_member's_sign": {"agree": 5, "disagree": 0}, "on_each_pair's_order": {"agree": 9, "disagree": 1}}, "PBE0-D3(BJ) against ωB97M-V": {"on_each_member's_sign": {"agree": 5, "disagree": 0}, "on_each_pair's_order": {"agree": 9, "disagree": 0, "too_close_to_tell": 1}, "mean_difference": -0.184, "mean_absolute_difference_as_percent_of_the_mean_size": 15.5, "mean_absolute_difference_in_changes_between_members_as_percent_of_their_mean_size": 33.9}, "r²SCAN-D4 against ωB97M-V": {"on_each_member's_sign": {"agree": 5, "disagree": 0}, "on_each_pair's_order": {"agree": 9, "disagree": 1}, "mean_difference": -0.156, "mean_absolute_difference_as_percent_of_the_mean_size": 23.2, "mean_absolute_difference_in_changes_between_members_as_percent_of_their_mean_size": 63.4}, "B2GP-PLYP-D3(BJ) against ωB97M-V": {"on_each_member's_sign": {"agree": 5, "disagree": 0}, "on_each_pair's_order": {"agree": 10, "disagree": 0}, "mean_difference": -0.364, "mean_absolute_difference_as_percent_of_the_mean_size": 28.2, "mean_absolute_difference_in_changes_between_members_as_percent_of_their_mean_size": 60.2}, "CCSD(T) against ωB97M-V": {"on_each_member's_sign": {"agree": 4, "disagree": 0}, "on_each_pair's_order": {"agree": 5, "disagree": 0, "too_close_to_tell": 1}, "mean_difference": -0.17, "mean_absolute_difference_as_percent_of_the_mean_size": 11.5, "mean_absolute_difference_in_changes_between_members_as_percent_of_their_mean_size": 34.3}}}]}